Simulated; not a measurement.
{"formula": "TlCrF4", "space_group": "C2/c", "property": "orbital make-up of the electronic states", "method": {"name": "r²SCAN+U (U = 1 eV on Cr), with Löwdin's projections of the states", "program": "our DFT code", "known_error": "In our tests on eleven compounds of Cr to Ni, VASP's U, which acts on other orbitals than our DFT code's, gave the d states 1 to 9 points more of the valence edge, in one made the lowest empty state another band's, and moved the d states' centre up by up to 0.4 eV and the anion's p down by up to 0.6 in the five where those were compared, while another choice of orbitals often changes a share by 10 to 60% of itself."}, "notes": ["Our DFT code projects the states on free atoms' orbitals, made orthogonal by Löwdin's method, and our own script averages over energy, so counts and shares are approximate.", "A shell's centre is the mean energy of the middle 80% of its filled states, over all its element's atoms, and its marks are the means around their 10% and 90% points. Its count includes its share of the bonds, so a formally empty shell has one too.", "What a shell has below the lowest energy that is counted, as in the 2s bands of N, O and F, is left out, so its count can be short.", "Energies are from the valence-band top, and states are counted down to −12 eV, or −17 for Tl 6s. A shell may have gaps between its marks, so its centre is a mean and needn't be a level. Weight in a distant band can pull a mark far out, and the centre too.", "The U lowers the filled states of the shell that it acts on and raises the empty ones, so these figures depend on its size.", "The shares of the highest filled and the lowest empty state are means over any states that are degenerate with them. Those within 0.3 eV can differ, since a flatter band nearby can outweigh that state.", "The rest of the states lies in shells that aren't named, such as most elements' outer s, or in no orbital, as between the atoms. Most metals' empty p shells aren't projected on, so their neighbours' counts and shares take in part of that weight.", "These states are calculated without spin–orbit coupling, which would split Tl 6p.", "The remaining notes are on the crystal's structure and ground state.", "In our tests on five chlorides and bromides, the gap in r²SCAN with a U was up to 1.5 eV too narrow. We have tested no fluoride, whose gap may be several eV too narrow.", "r²SCAN+U can choose the wrong magnetic order, or give one to a crystal that really has none."], "caution": "The crystal's structure or ground state is in some doubt; see the notes after the results.", "values": {"filled_shells": {"Tl 6s": {"electrons_per_atom": 1.8, "centre_eV": -2.25, "lower_mark_eV": -5.2, "upper_mark_eV": -0.6}, "Tl 6p": {"electrons_per_atom": 0.5, "centre_eV": -3.41, "lower_mark_eV": -5.2, "upper_mark_eV": -0.9}, "Cr 3d": {"electrons_per_atom": 3.9, "centre_eV": -2.23, "lower_mark_eV": -5.5, "upper_mark_eV": -0.2}, "F 2p": {"electrons_per_atom": 5.6, "centre_eV": -3.73, "lower_mark_eV": -5.6, "upper_mark_eV": -2.0}}, "shares_within_0.3_eV_of_the_valence_band_top_percent": {"Cr 3d": 58, "F 2p": 32, "Tl 6s": 6, "Tl 6p": 1, "the rest": 3}, "shares_within_0.3_eV_of_the_conduction_band_bottom_percent": {"Cr 3d": 83, "F 2p": 8, "the rest": 9}, "shares_of_the_highest_filled_state_percent": {"Cr 3d": 49, "F 2p": 36, "Tl 6s": 11, "Tl 6p": 1, "the rest": 3}, "shares_of_the_lowest_empty_state_percent": {"Cr 3d": 85, "F 2p": 5, "the rest": 10}}, "structure": {"cell": {"a": 13.883, "b": 5.204, "c": 5.223, "beta": 111.88}, "sites": [["Tl", "4e", 0, 0.2373, 0.25], ["Cr", "4c", 0.25, 0.25, 0], ["F", "8f", 0.1082, 0.3349, 0.8392], ["F", "8f", 0.2199, 0.0582, 0.2773]], "relaxed_in": "r²SCAN+U (U = 1 eV on Cr)", "starting_structure": "a calculated one, made by putting other elements into a structure from the Materials Project or the Crystallography Open Database and relaxing it with the learned potential PET-OMat"}, "ground_state": {"method": "r²SCAN+U", "program": "our DFT code", "energy_above_hull_meV_per_atom": 0, "magnetic_order": "antiferromagnetic"}, "notes_on_the_results": {"notes": ["The remaining notes are on the crystal's structure and ground state.", "In rougher runs, whose k-points may differ, another magnetic order lies only 2.5 meV per Cr above the one that is given, and has a gap in r²SCAN+U that is about 0.3 eV narrower."]}, "run_times": {"this_property": ["Our DFT code, r²SCAN+U single point with density of states (12 atoms, 5×5×5 k-mesh, 12×12×12 k-mesh for the density of states, spin-polarised): 2.6 min on 16 vCPUs (Intel Xeon)."]}}